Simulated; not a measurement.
{"reaction": "[Cu(C₇H₄O₃)(H₂O)₄] + e⁻ ⇌ [Cu(C₇H₅O₃)(OH)]⁻ + 3 H₂O", "what": "Reduction of Cu(II) with 1 × salicylate, at a net charge of 0, to Cu(I), with no proton", "ligand": {"name": "salicylate", "as_a_neutral_molecule": "C₇H₆O₃", "SMILES_without_its_movable_protons,_and_with_its_donors_numbered": "[O-:1]c1ccccc1C([O-:2])=[O:3]"}, "about": "An equilibrium in water at 25 °C and infinite dilution, of the sort that decides what wet etches, cleans and polishes dissolve and keep in solution. A complex here has one central atom, and is given in its lowest form found, with whatever number of bound waters that has. Ions and ligands are crossed to fill series, so many of these species would really precipitate, polymerise or react further, or form too slowly to be seen, and none of that is considered.", "series": ["Reduction of M(II) with 1 × salicylate, at a net charge of 0, to M(I), with no proton", "Reduction of Cu(II) with 1 × L, at a net charge of 0, to Cu(I), with no proton", "Reduction of Cu(II) with n × salicylate, at a net charge of +2 − 2n, to Cu(I), with no proton", "Reduction of Cu(II) with 1 × salicylate, at a net charge of q, to Cu(I), with no proton"], "method": {"solvent": "There are two models of the water, both inside a continuum. The fuller one gives each solute 12 explicit outer waters, beyond any that are bound to its centre. The other has no outer waters. The continuum has no hydrogen bonds, and hydrates small or highly charged ions too weakly, so without outer waters a reaction that neutralises charge is often too favourable by many powers of ten.", "structures": "The learned potential OrbMol-v2, with a cheap continuum and corrections from DFT, searched the number of bound waters, the donors, the protons' places, the shape and the conformation. The lowest forms were then relaxed in B3LYP-D4 by PySCF, in C-PCM water with SMD's radii, with def2-SVP on H to F, def2-TZVP on heavier atoms (less the main groups' f functions), and diffuse functions on N, chalcogens and halogens. They were ranked by their free energy in ωB97M-V, the main method, less 8 kJ/mol for each bound water, which is our estimate of its gain from outer waters. The lowest was given outer waters, as were any close second and any likely form with one or two more bound waters, which may last only among outer ones. The lowest of those was then taken, by that method and the potential's vibrations, or by DFT's own where those were in doubt. It's used in every method. The model with no outer waters uses the form from which that cluster was begun, which needn't be its own lowest. Except under its clusters, a species is described below as it is with no outer waters.", "outer_waters": "The learned potential searched about 250 arrangements of the outer waters on that form, and B3LYP-D4 relaxed the whole of the likeliest cluster in which the solute keeps its protons and ligands. Its vibrations are from one-sided differences of DFT's forces, less the potential's estimate of their anharmonic error. A solute X has the chemical potential of X(H₂O)₁₂, less that of (H₂O)₁₂ at a twelfth of the liquid's concentration. One minimum so stands for the liquid's many arrangements. Bound waters may come off as it relaxes, which leaves more than 12 outer ones, and those further ones are subtracted at water's own chemical potential. The solute's conformation isn't searched again among the waters, so it may keep an inner hydrogen bond that they would really open. A free ligand, or an ion with only water's ligands, usually has the mean of two or three independent searches. Any CCSD(T) value with outer waters is ωB97M-V's, plus what CCSD(T) changes in the reaction without them, in which each proton is for this counted as H₃O⁺ less H₂O. There is none if a species has another form among the waters.", "free_energies": "All methods share the terms for nuclear motion: a rigid rotor with B3LYP-D4's unscaled harmonic vibrations, from differences of its forces, with Grimme's free-rotor entropy for modes under about 100 cm⁻¹. Small imaginary wavenumbers, which waters' nearly free turns often give, count as real. The terms include the spin's multiplicity and the symmetry number, which for a complex and its clusters is that of its donors on the nearest ideal polyhedron, halved if it's chiral and its ligand isn't. A linear complex has the whole molecule's, if that is larger. Other forms, conformers and orbital degeneracy aren't counted. Solutes are at 1 mol/L, and water is the pure liquid.", "energies": "Final energies are single points by PySCF, in the def2-TZVPD basis with density fitting, in SMD's continuum of water at 25 °C, with SMD18's radii for Br and I and at least 2 Å for each metal. Elements past Kr have def2's scalar-relativistic core potentials, and there is no other relativity, no spin–orbit coupling and no counterpoise correction. The second continuum is C-PCM, with 1.2 times the van der Waals radii (1.32 Å for H, and at least 2.4 Å for metals) and no surface tensions. The values in a vacuum are on the same structures. There most ions with two or more negative charges don't bind their last electrons, which only the basis holds in. Open shells are unrestricted. Several fillings of the centre's open shell were tried where its levels lie close.", "water": "With outer waters, a water molecule's chemical potential is the step from (H₂O)₁₂ to (H₂O)₁₃, by the means of about 16 searches of each. Without them, it's that of one molecule in the continuum, at 55.34 mol/L.", "protons": "With outer waters, the proton's chemical potential is calculated, as the step from (H₂O)₁₂ to H⁺(H₂O)₁₂. Without them it isn't calculated: its hydration free energy is −1112.5 kJ/mol, which Tissandier and colleagues derived from measurements (as given by Kelly, Cramer and Truhlar, J. Phys. Chem. B 111, 408).", "electrons": "The electron is at the standard hydrogen electrode, with H₂ gas at 1 bar calculated in the same method.", "properties": "Charges, spins and Wiberg's bond orders are of ωB97M-V's orbitals in SMD, in intrinsic atomic orbitals that are built on the free atoms' Hartree–Fock orbitals. The frontier levels are that calculation's too, where the lowest empty one is often a diffuse state, and the dipole is about the centre of mass.", "tests": "Of 464 species that were searched again with twice the starts, 13 came out over 14 kJ/mol lower with outer waters, which is 2.5 powers of ten in a constant, and 13 as much higher. The largest fall was 25 kJ/mol. Of 925 searches of outer waters on ions that had several, 1 ended over 25 kJ/mol above their middle one, or the lower of two. Such a stray is left out, but wouldn't be noticed in a complex with a ligand, which nearly always has only one. In 189 reactions with no outer waters, ωB97M-V/def2-QZVPPD was 2.9 kJ/mol from the main method on average (4.2% of their free energies' mean size). In 189 reactions with no outer waters, ωB97M-V by Psi4 was 0.9 kJ/mol from the main method on average (1.3% of their free energies' mean size).", "runs": "The runs below include those on rival forms, whose warnings needn't apply to the forms that are used."}, "results": [{"model": "with 12 outer waters", "equation": "[Cu(C₇H₄O₃)(H₂O)₄] + e⁻ ⇌ [Cu(C₇H₅O₃)(OH)]⁻ + 3 H₂O", "known_error": "Against 76 potentials that were measured, or follow from measured constants, ωB97M-V's values with 12 outer waters were 0.20 V off on average (34% of their mean size), with a mean error of +0.12. The other methods' average misses were: PBE0-D3(BJ) 0.19, r²SCAN-D4 0.31, CCSD(T) 0.08 (on 12). Between like-charged cases that differ only in the ion or the ligand, the 104 changes were off by 35% of their measured mean size, and 96% of the 83 of 0.2 V or more had the right sign. Within one oxidation state, the 46 changes were off by 14% of their measured mean size, and 100% of the 35 of 0.2 V or more had the right sign. The check of ωB97M-V, whose marks were 0.3 V, 50% and 85%, was passed. For the 5 with this case's charges, the mean error was +0.05, with a standard deviation of 0.33. For the 12 with this ion, the mean error was −0.09, with a standard deviation of 0.09. Too few have this ligand to give an error for those.", "scatter": "Independent searches of one solute's outer waters scatter by about 6 kJ/mol, which here is a standard deviation of about 0.08 in the value.", "standard potential against the hydrogen electrode, in V": {"ωB97M-V": -0.29, "PBE0-D3(BJ)": -0.06, "r²SCAN-D4": -0.4}, "agreement": "The 3 methods agree in sign, and span 0.34, or 117% of ωB97M-V's value. They share the structures and the model of the water, whose errors aren't in that spread."}, {"model": "with no outer waters", "equation": "[Cu(C₇H₄O₃)(H₂O)₄] + e⁻ ⇌ [Cu(C₇H₅O₃)(OH)]⁻ + 3 H₂O", "known_error": "Against 76 potentials that were measured, or follow from measured constants, ωB97M-V's values with no outer waters were 0.47 V off on average (83% of their mean size), with a mean error of +0.43. The other methods' average misses were: PBE0-D3(BJ) 0.36, r²SCAN-D4 0.27, LC-ωPBE-D3(BJ) 0.44, CCSD(T) 0.29 (on 12). Between like-charged cases that differ only in the ion or the ligand, the 104 changes were off by 29% of their measured mean size, and 99% of the 83 of 0.2 V or more had the right sign. Within one oxidation state, the 46 changes were off by 18% of their measured mean size, and 100% of the 35 of 0.2 V or more had the right sign. The check of ωB97M-V, whose marks were 0.3 V, 50% and 85%, was missed. For the 5 with this case's charges, the mean error was +0.32, with a standard deviation of 0.23. For the 12 with this ion, the mean error was +0.38, with a standard deviation of 0.18. Too few have this ligand to give an error for those.", "standard potential against the hydrogen electrode, in V": {"ωB97M-V": 0.33, "PBE0-D3(BJ)": 0.18, "r²SCAN-D4": -0.05, "LC-ωPBE-D3(BJ)": 0.42}, "agreement": "The 4 methods differ in sign, and span 0.47, or 142% of ωB97M-V's value. They share the structures and the model of the water, whose errors aren't in that spread.", "in_another_continuum": {"ωB97M-V in C-PCM": 0.34}}], "free_energy's_parts_kJ_per_mol, with H₂ as the reductant": {"ωB97M-V energy in a vacuum": 1306.7, "ωB97M-V SMD solvation": -128.4, "the protons' cited hydration": -1112.5, "B3LYP-D4 nuclear motion, with spin and symmetry": -98.0, "total with no outer waters": -32.3, "ωB97M-V change to the model with outer waters": 60.1, "total with 12 outer waters": 27.8}, "species": [{"species": "[Cu(C₇H₄O₃)(H₂O)₄]", "spin": "doublet", "spins_tried": ["doublet"], "ωB97M-V_⟨S²⟩": 0.752, "coordination_number": 6, "shape": "octahedral", "opposite_each_other": ["H₂O and H₂O", "H₂O and carboxyl O of C₇H₄O₃", "H₂O and phenolic O of C₇H₄O₃"], "bonds_to_the_centre": [{"donor": "phenolic O of C₇H₄O₃", "B3LYP-D4_lengths_Å": [1.899], "ωB97M-V_bond_orders": [0.29]}, {"donor": "carboxyl O of C₇H₄O₃", "B3LYP-D4_lengths_Å": [1.926], "ωB97M-V_bond_orders": [0.25]}, {"donor": "H₂O", "B3LYP-D4_lengths_Å": [2.068, 2.075, 2.472, 2.481], "ωB97M-V_bond_orders": [0.14, 0.14, 0.05, 0.05]}], "ωB97M-V_charges_e": {"Cu": 1.4, "C₇H₄O₃": -1.63, "H₂O, on average": 0.06}, "ωB97M-V_spin_on_the_centre": 0.74, "most_positive_proton": {"on": "O", "ωB97M-V_charge_e": 0.435, "B3LYP-D4_bond_length_Å": 0.972}, "ωB97M-V_levels_eV": {"highest filled": -8.021, "lowest empty": -0.067}, "ωB97M-V_dipole_D": 15.65, "ωB97M-V_SMD_solvation_energy_kJ_per_mol": -194.3, "B3LYP-D4_zero_point_energy_kJ_per_mol": 504.5, "symmetry_number": 1, "searched": {"relaxations by the learned potential": 220, "constitutions ranked by DFT": 32, "forms that DFT began to relax": 9}, "other_forms": [{"form": "[Cu(C₇H₄O₃)(H₂O)₃]", "spin": "doublet", "shape": "square pyramidal", "donors": {"phenolic O of C₇H₄O₃": 1, "carboxyl O of C₇H₄O₃": 1, "H₂O": 3}, "free_energy_above_it_with_no_outer_waters_kJ_per_mol": {"ωB97M-V": -5.3, "PBE0-D3(BJ)": -7.8, "r²SCAN-D4": -5.7, "LC-ωPBE-D3(BJ)": -10.1}}, {"form": "[Cu(C₇H₄O₃)(H₂O)₂]", "spin": "doublet", "shape": "square planar", "donors": {"phenolic O of C₇H₄O₃": 1, "carboxyl O of C₇H₄O₃": 1, "H₂O": 2}, "free_energy_above_it_with_no_outer_waters_kJ_per_mol": {"ωB97M-V": -0.4, "PBE0-D3(BJ)": -5.4, "r²SCAN-D4": -0.8, "LC-ωPBE-D3(BJ)": -9.5}}], "B3LYP-D4_harmonic_wavenumbers_cm⁻¹": "12i 26 37 48 69 78 88 101 101 112 115 124 134 135 139 152 171 219 222 247 263 265 297 302 312 342 354 429 445 467 481 499 546 589 602 618 644 676 720 776 819 844 890 891 991 1017 1054 1108 1144 1160 1251 1279 1373 1377 1476 1490 1560 1575 1578 1579 1585 1597 1650 3172 3187 3194 3209 3742 3745 3767 3768 3814 3819 3845 3845", "B3LYP-D4_atoms_Å": "Cu 0.000 0.000 0.000; O -1.118 -0.530 -1.441; C -1.797 -1.658 -1.516; C -2.585 -1.855 -2.683; C -3.340 -3.002 -2.872; C -3.346 -4.016 -1.898; C -2.584 -3.843 -0.751; C -1.802 -2.687 -0.524; C -1.028 -2.630 0.755; O -0.289 -1.603 1.027; O -1.093 -3.581 1.565; H -2.576 -1.063 -3.436; H -3.932 -3.113 -3.785; H -3.937 -4.923 -2.039; H -2.575 -4.618 0.017; O 1.230 0.746 1.486; O 0.425 1.746 -1.038; O 2.075 -0.910 -1.012; O -1.804 1.162 1.227; H 2.168 0.682 1.242; H -2.633 0.811 0.865; H -0.207 1.860 -1.768; H 2.108 -1.839 -0.736; H -1.831 2.107 1.013; H 1.934 -0.952 -1.970; H 0.344 2.550 -0.500; H 1.143 0.215 2.296", "forms_compared_with_outer_waters": {"about": "Each is from its own search, and as DFT left it. Their free energies are by ωB97M-V and the learned potential's vibrations, and are unsure by about 10 kJ/mol. ", "forms": [{"form": "[Cu(C₇H₄O₃)(H₂O)₄]", "spin": "doublet", "shape": "octahedral", "donors": {"phenolic O of C₇H₄O₃": 1, "carboxyl O of C₇H₄O₃": 1, "H₂O": 4}, "free_energy_kJ_per_mol": 0}, {"form": "[Cu(C₇H₄O₃)(H₂O)₃]", "spin": "doublet", "shape": "square pyramidal", "donors": {"phenolic O of C₇H₄O₃": 1, "carboxyl O of C₇H₄O₃": 1, "H₂O": 3}, "free_energy_kJ_per_mol": 3}]}, "its_clusters_with_outer_waters": [{"hydrogen_bonds_given_to_the_outer_waters": 8, "hydrogen_bonds_taken_from_them": 7, "ωB97M-V_charge_on_them_e": 0.05, "B3LYP-D4_bonds_to_the_centre_Å": {"carboxyl O of C₇H₄O₃": [1.936], "phenolic O of C₇H₄O₃": [1.955], "H₂O": [2.037, 2.056, 2.466, 2.534]}, "ωB97M-V_chemical_potential_less_that_with_no_outer_waters_kJ_per_mol": -25.2}], "the_first_cluster's_B3LYP-D4_atoms_Å": "Cu 0.000 0.000 0.000; O -1.142 -0.411 -1.532; C -1.446 -1.669 -1.841; C -1.711 -1.974 -3.198; C -2.037 -3.263 -3.602; C -2.122 -4.302 -2.662; C -1.886 -4.016 -1.323; C -1.546 -2.719 -0.883; C -1.333 -2.511 0.577; O -0.838 -1.417 1.019; O -1.644 -3.429 1.388; H -1.650 -1.163 -3.927; H -2.227 -3.462 -4.660; H -2.374 -5.317 -2.974; H -1.962 -4.808 -0.578; O 1.103 0.553 1.644; O 1.020 1.460 -0.989; O 1.740 -1.483 -0.925; O -1.633 1.732 0.871; H 2.009 0.166 1.557; H -2.226 1.824 0.091; H 0.701 1.574 -1.920; H 1.715 -2.458 -0.760; H -1.050 2.514 0.887; H 1.761 -1.371 -1.900; H 0.946 2.318 -0.519; H 0.719 0.213 2.507; O 3.412 -0.720 1.000; H 4.198 -0.213 0.746; H 2.939 -0.948 0.154; O 0.002 -0.220 3.937; H -0.885 0.198 3.815; H -0.176 -1.189 3.916; O 1.622 -1.147 -3.707; H 0.977 -1.808 -4.007; H 2.422 -1.326 -4.225; O 0.176 -5.550 1.241; H -0.555 -4.896 1.279; H 0.717 -5.340 2.038; O 3.639 -3.330 1.832; H 4.563 -3.602 1.936; H 3.664 -2.367 1.613; O 2.003 -4.127 -0.317; H 2.653 -3.945 0.397; H 1.296 -4.643 0.138; O -2.432 0.926 3.339; H -2.686 1.704 3.857; H -2.210 1.274 2.438; O -3.132 1.422 -1.419; H -2.451 0.720 -1.574; H -3.004 2.061 -2.136; O -0.010 1.160 -3.460; H -0.592 0.600 -2.892; H 0.658 0.510 -3.760; O 1.684 -4.612 3.401; H 2.366 -4.096 2.919; H 0.970 -3.970 3.619; O 0.733 3.252 1.091; H 1.040 2.434 1.540; H 1.241 3.985 1.471; O -0.514 -2.948 3.809; H -0.994 -3.112 2.950; H -1.105 -3.274 4.505"}, {"species": "[Cu(C₇H₅O₃)(OH)]⁻", "spin": "singlet", "coordination_number": 2, "shape": "linear", "opposite_each_other": ["OH and carboxyl O of C₇H₅O₃"], "bonds_to_the_centre": [{"donor": "carboxyl O of C₇H₅O₃", "B3LYP-D4_lengths_Å": [1.882], "ωB97M-V_bond_orders": [0.23]}, {"donor": "OH", "B3LYP-D4_lengths_Å": [1.844], "ωB97M-V_bond_orders": [0.3]}], "ωB97M-V_charges_e": {"Cu": 0.67, "C₇H₅O₃": -0.85, "OH": -0.82}, "the_ligands'_movable_protons_are_on": {"phenolic O": 1}, "most_positive_proton": {"on": "O", "ωB97M-V_charge_e": 0.389, "B3LYP-D4_bond_length_Å": 1.003}, "ωB97M-V_levels_eV": {"highest filled": -8.561, "lowest empty": 0.803}, "ωB97M-V_dipole_D": 11.8, "ωB97M-V_SMD_solvation_energy_kJ_per_mol": -230.3, "B3LYP-D4_zero_point_energy_kJ_per_mol": 314.5, "symmetry_number": 1, "searched": {"relaxations by the learned potential": 220, "constitutions ranked by DFT": 24, "forms that DFT began to relax": 9}, "B3LYP-D4_atoms_Å": "Cu 0.000 0.000 0.000; O -3.879 0.824 3.808; C -4.396 1.351 2.677; C -5.677 1.925 2.726; C -6.239 2.475 1.578; C -5.538 2.465 0.361; C -4.269 1.897 0.311; C -3.676 1.333 1.456; C -2.317 0.723 1.398; O -1.712 0.734 0.270; O -1.821 0.225 2.447; H -6.215 1.929 3.677; H -7.237 2.918 1.629; H -5.983 2.898 -0.537; H -3.710 1.881 -0.626; O 1.673 -0.722 -0.288; H 1.949 -0.554 -1.201; H -2.975 0.473 3.552", "its_clusters_with_outer_waters": [{"hydrogen_bonds_given_to_the_outer_waters": 0, "hydrogen_bonds_taken_from_them": 5, "ωB97M-V_charge_on_them_e": -0.34, "B3LYP-D4_bonds_to_the_centre_Å": {"carboxyl O of C₇H₅O₃": [1.889], "OH": [1.855]}, "ωB97M-V_chemical_potential_less_that_with_no_outer_waters_kJ_per_mol": 0.7}], "the_first_cluster's_B3LYP-D4_atoms_Å": "Cu 0.000 0.000 0.000; O -3.081 1.119 4.305; C -3.905 1.369 3.259; C -5.231 1.737 3.527; C -6.105 2.004 2.476; C -5.673 1.908 1.143; C -4.360 1.538 0.876; C -3.455 1.261 1.918; C -2.062 0.839 1.626; O -1.700 0.713 0.412; O -1.288 0.594 2.605; H -5.557 1.810 4.567; H -7.136 2.291 2.696; H -6.363 2.120 0.324; H -4.009 1.453 -0.154; O 1.669 -0.727 -0.359; H 1.883 -0.718 -1.303; H -2.191 0.894 3.899; O -3.099 -1.492 5.488; H -2.342 -1.405 6.122; H -3.233 -0.585 5.143; O 5.254 -1.202 2.154; H 6.076 -0.779 1.865; H 4.527 -0.571 1.892; O 3.241 0.454 1.472; H 2.726 0.044 0.722; H 2.601 0.429 2.220; O 1.193 -2.563 3.475; H 0.208 -2.566 3.457; H 1.462 -2.771 2.545; O 0.239 -4.937 -0.155; H 0.558 -5.149 -1.045; H 0.881 -4.265 0.187; O -0.891 -1.254 7.068; H -0.425 -0.466 6.686; H -1.054 -1.026 7.995; O 1.930 -3.058 0.872; H 1.844 -2.193 0.371; H 2.891 -3.280 0.862; O 0.362 0.899 5.941; H -0.307 1.573 5.745; H 0.731 0.647 5.056; O 4.648 -3.581 0.975; H 4.939 -2.717 1.367; H 5.054 -3.608 0.095; O -5.436 -2.273 6.727; H -5.611 -1.618 7.418; H -4.593 -1.974 6.308; O -1.554 -2.205 3.247; H -1.421 -1.288 2.939; H -2.111 -2.089 4.051; O 1.303 0.164 3.466; H 1.328 -0.829 3.507; H 0.458 0.353 3.002"}], "run_times": ["a search by a learned potential (OrbMol-v2, with a cheap continuum), with single points and forces by B3LYP-D4 in C-PCM water in PySCF, 2 runs (24 to 30 atoms): 537 to 1,219 s each on 16 vCPUs (AMD EPYC, Intel Xeon).", "relaxation of the likeliest forms by B3LYP-D4 in C-PCM water, in PySCF (30 atoms): 1,440 s on 16 vCPUs (AMD EPYC).", "a search by a learned potential (OrbMol-v2, with a cheap continuum), with single points by B3LYP-D4 in C-PCM water in PySCF (3 atoms): 18 s on 8 vCPUs (AMD EPYC).", "relaxation of the likeliest forms by B3LYP-D4 in C-PCM water, in PySCF (3 atoms): 17 s on 4 vCPUs (AMD EPYC).", "vibrations by B3LYP-D4 in C-PCM water, in PySCF, 2 runs (2 to 3 atoms): 5 to 7 s each on 4 vCPUs (AMD EPYC).", "def2-TZVPD single points in PySCF, in four functionals in SMD water, and in ωB97M-V also in C-PCM and a vacuum, 5 runs (2 to 21 atoms): 5 to 1,949 s each on 4 vCPUs (AMD EPYC, Intel Xeon).", "def2-TZVPD single points in PySCF, in four functionals in SMD water, and in ωB97M-V also in C-PCM and a vacuum, 3 runs (24 to 27 atoms): 1,013 to 1,228 s each on 8 vCPUs (AMD EPYC, Intel Xeon).", "vibrations by B3LYP-D4 in C-PCM water, in PySCF, 3 runs (18 to 24 atoms): 293 to 1,168 s each on 16 vCPUs (AMD EPYC).", "vibrations by B3LYP-D4 in C-PCM water, in PySCF (27 atoms): 825 s on 32 vCPUs (Intel Xeon).", "a search of outer waters by a learned potential (OrbMol-v2, with a cheap continuum), 3 runs (54 to 63 atoms): 1,204 to 1,841 s each on 32 vCPUs (AMD EPYC).", "relaxation with outer waters by B3LYP-D4 in C-PCM water, in PySCF, 2 runs (60 to 63 atoms): 1,804 to 1,960 s each on 32 vCPUs (AMD EPYC, Intel Xeon).", "def2-TZVPD single points in PySCF, in three functionals in SMD water, 3 runs (54 to 63 atoms): 998 to 1,773 s each on 32 vCPUs (AMD EPYC).", "vibrations with outer waters by B3LYP-D4 in C-PCM water, in PySCF, 7 runs (54 to 63 atoms): 2,460 to 4,024 s each on 32 vCPUs (AMD EPYC, Intel Xeon).", "relaxation of the likeliest forms by B3LYP-D4 in C-PCM water, in PySCF (24 atoms): 869 s on 8 vCPUs (Intel Xeon).", "a search for forms with more bound waters by a learned potential (OrbMol-v2, with a cheap continuum), with single points by B3LYP-D4 in C-PCM water in PySCF (24 atoms): 235 s on 8 vCPUs (AMD EPYC).", "relaxation with outer waters by B3LYP-D4 in C-PCM water, in PySCF (54 atoms): 1,078 s on 16 vCPUs (AMD EPYC).", "relaxation by B3LYP-D4 in C-PCM water, in PySCF (2 atoms): 17 s on 4 vCPUs (AMD EPYC)."]}